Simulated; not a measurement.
{"formula": "Gd2H2I3Cl", "space_group": "P3m1", "property": "magnetic ordering temperature, exchange couplings and magnons", "method": {"name": "r²SCAN+rVV10 fit to collinear orders' energies, with a classical Monte Carlo", "program": "The DFT code and UppASD 6.0.2", "known_error": "Our tests had too few crystals with such spins to give its error."}, "notes": ["These values belong to the calculated collinear order, which may well not be the real one, and another order would have others.", "The couplings are from the energies of collinear orders, with the relaxed crystal held. 20 runs were made, in cells of up to 32 atoms. The k-meshes have 12 to 72 points.", "The model leaves out anisotropy, which can hold a collinear order against a small gain.", "The Curie–Weiss temperature is much rougher than an ordering temperature, and can have the wrong sign where couplings compete.", "A coupling's neighbours are the number of such pairs that an atom of its first site has, on average.", "With the same couplings, quantum spins S would have mean-field and Curie–Weiss temperatures (S + 1)/S times as large as these classical ones.", "The model leaves out the spins' dipolar energy, which matters where they order at a few kelvin.", "An element's sites are numbered as they come in the structure.", "The values leave out spin–orbit coupling.", "The remaining notes are on the crystal's structure and ground state.", "The gap of a halide in r²SCAN+rVV10 is typically 25 to 35% too narrow, by our tests.", "With spin–orbit coupling a gap in r²SCAN+rVV10 is usually too narrow, so it needn't be nearer the real one than the gap without.", "r²SCAN+rVV10 can choose the wrong magnetic order, or give one to a crystal that really has none."], "caution": "Some of these results are doubtful; see the notes after them.", "values": {"neel_temperature_K": null, "mean_field_temperature_K": null, "curie_weiss_temperature_K": -15, "model_keeps_the_order": false, "magnon_bandwidth_meV": null, "mean_spins_with_what_they_induce_μB": {"Gd1": 7.0, "Gd2": 7.0}, "chief_couplings": [{"pair": "Gd1–Gd1", "distance_Å": 3.97, "neighbours": 6, "spins": "67% opposed", "J_meV": -0.6}, {"pair": "Gd1–Gd1", "distance_Å": 6.87, "neighbours": 6, "spins": "67% opposed", "J_meV": 0.04}, {"pair": "Gd2–Gd2", "distance_Å": 3.97, "neighbours": 6, "spins": "67% opposed", "J_meV": -0.74}, {"pair": "Gd2–Gd2", "distance_Å": 6.87, "neighbours": 6, "spins": "67% opposed", "J_meV": 0.04}, {"pair": "Gd1–Gd2", "distance_Å": 8.05, "neighbours": 6, "spins": "67% opposed", "J_meV": -0.01}]}, "structure": {"cell": {"a": 3.967, "c": 14.805}, "sites": [["Gd", "1a", 0, 0, 0], ["Gd", "1a", 0, 0, 0.4732], ["H", "1b", "1/3", "2/3", 0.4765], ["H", "1c", "2/3", "1/3", 0.9998], ["I", "1b", "1/3", "2/3", 0.1444], ["I", "1b", "1/3", "2/3", 0.8553], ["I", "1c", "2/3", "1/3", 0.6189], ["Cl", "1c", "2/3", "1/3", 0.3605]], "relaxed_in": "r²SCAN+rVV10", "starting_structure": "a calculated one from the Open Quantum Materials Database"}, "ground_state": {"method": "r²SCAN+rVV10", "program": "dft", "energy_above_hull_meV_per_atom": 9, "magnetic_order": "antiferromagnetic"}, "notes_on_the_results": {"notes": ["They are fitted to E = −Σ J e·e over pairs of unit vectors, so a positive J favours parallel spins. There are 9 couplings, out to 8.1 Å, which take in those of longer bonds. Of the couplings, 4 are too small to tell from none, and taken as none. The fit misses the energies by 0.01 meV per spin, where those energies span 2.6 meV per spin. One of the orders lies 0.08 meV per spin below the calculated order.", "All of one atom's couplings add up to: Gd1 +1.13, Gd2 +1.42 meV. In such a sum each counts as positive where it favours this order. In the model, parallel spins lie 2.6 meV per spin above this order, with the structure held.", "Cooled in UppASD, the model ends in a spiral or canted state, 0.49 meV per spin below this order. That gain is 43.7% of the cooled state's energy. In that state the Gd2–Gd2 pairs at 3.97 Å that are parallel in this order have a mean cosine of −0.50, and the Gd1–Gd1 pairs at 3.97 Å that are parallel in this order have a mean cosine of −0.50.", "In a classical Monte Carlo (UppASD) the cooled state orders at 3.4 K, against 9.4 K in mean field. Since that state isn't the collinear order that was calculated, neither of its temperatures is given as a value. In one direction its order has next to no stiffness, since its layers or chains are hardly coupled or since couplings cancel, and a lone layer or chain of such spins never quite orders. So the Monte Carlo's figure is only an estimate: the temperature at which the order spreads across the finite sample that was simulated, or across one of its layers. Whether and where the real crystal orders would depend on its anisotropy and on quantum fluctuations, which are left out."]}, "run_times": {"this_property": ["r²SCAN+rVV10 single point, 8 runs (spin-polarised): from 9 s (8 atoms, 72 k-points) to 53 s (16 atoms, 24 k-points) on 4 vCPUs, summing to 4.7 min.", "r²SCAN+rVV10 single point, 12 runs (32 atoms, spin-polarised): from 9 s to 48 s (both of those: 12 k-points) on 16 vCPUs, summing to 5.8 min.", "UppASD, classical Heisenberg Monte Carlo temperature scan with the model's ground state (4 spins and 36 couplings per cell, supercells of some thousands of spins): 30 s on 16 vCPUs (AMD EPYC).", "Together these used 2.0 vCPU-hours."]}}